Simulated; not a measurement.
{"formula": "Th5PSe4", "space_group": "I4/mmm", "property": "Bader charges", "method": {"name": "r²SCAN+rVV10, with Bader's analysis of the density", "program": "our DFT code", "known_error": "In our tests on over 100 crystals, our DFT code's and VASP's mean charges of an element differed by 0.01 e in the median, and by about 0.3 e at most, in perchlorates, where our DFT code's match a calculation with all the electrons."}, "notes": ["Sites are numbered by element in the order of the structure's list, and are given only where an element's atoms differ by 0.05 e or more.", "A Bader charge is not an oxidation state: in a salt it's usually smaller, and in an alloy it also counts how the atoms share the space.", "Our own script averages the atoms' charges, and gives any maximum of the density on a bond between two like atoms of a non-metal or metalloid to those atoms.", "Electrons between the atoms, as in an electride, count as an atom's unless the density has a maximum there.", "The values leave out spin–orbit coupling."], "structure": {"cell": {"a": 4.176, "c": 29.547}, "sites": [["Th", "2a", 0, 0, 0], ["Th", "4e", 0, 0, 0.2014], ["Th", "4e", 0, 0, 0.4035], ["P", "2b", 0, 0, 0.5], ["Se", "4e", 0, 0, 0.1006], ["Se", "4e", 0, 0, 0.3018]], "relaxed_in": "r²SCAN+rVV10", "starting_structure": "a calculated one from the Alexandria database"}, "values": {"mean_charges_e": {"Th": 1.71, "P": -2.0, "Se": -1.64}, "charges_of_unlike_sites_e": {"Th1": 1.78, "Th2": 1.67, "Th3": 1.72}, "mean_basin_volumes_Å3": {"Th": 23.8, "P": 27.6, "Se": 27.8}}, "ground_state": {"method": "r²SCAN+rVV10", "program": "our DFT code", "energy_above_hull_meV_per_atom": 18, "magnetic_order": "none"}, "run_times": {"this_property": ["Our DFT code, r²SCAN+rVV10 single point with Bader charges (10 atoms, 400 k-points): 38 s on 4 vCPUs (Intel Xeon)."]}}